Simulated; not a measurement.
{"formula": "MnVF4", "space_group": "Cmmm", "property": "magnetic ground state among collinear orders", "method": {"name": "r²SCAN+U (U = 1.7 eV on Mn and 1 eV on V)", "program": "dft", "known_error": "On oxides and halides with a U in our tests, it told rightly whether a magnet has a net moment or is an antiferromagnet in 158 of 184, missed measured ordered moments by 0.3 μB on average, and gave an order to 10 of 11 that really have none. Its competing phases and elements may have used one too. Put on one zero, their energies agreed within 0.13 meV per atom in nine of ten, but about one magnetic run in fifty ended in another state."}, "notes": ["The moments are spins alone, and a site's is that within a sphere whose radius is about 0.4 of its atom's shortest bond.", "A label such as F2 counts that element's sites, in the structure's order.", "In our tests on five chlorides and bromides, the gap in r²SCAN with a U was up to 1.5 eV too narrow. We have tested no fluoride, whose gap may be several eV too narrow."], "caution": "Some of these results are doubtful; see the notes after them.", "structure": {"cell": {"a": 6.849, "b": 6.861, "c": 3.286}, "sites": [["Mn", "2a", 0, 0, 0], ["V", "2c", 0.5, 0, 0.5], ["F", "4g", 0.3085, 0, 0], ["F", "4j", 0, 0.1967, 0.5]], "relaxed_in": "r²SCAN+U (U = 1.7 eV on Mn and 1 eV on V)", "starting_structure": "a calculated one from the Alexandria database"}, "values": {"magnetic_order": "ferrimagnetic", "kind_of_order_is_decided_in_this_method": true, "net_moment_μB_per_formula_unit": 2.0, "magnetisation_T": 0.3, "site_moments_μB": {"Mn": 4.27, "V": -2.28, "F2": 0.04}, "list_of_orders": [{"order": "the ground state's order (spins opposed in none of the Mn–Mn pairs at 3.29 Å, all of the Mn–V pairs at 3.80 Å and none of the Mn–Mn pairs at 4.85 Å)", "energy_meV_per_magnetic_atom": -8.8}, {"order": "spins opposed in none of the Mn–Mn pairs at 3.29 Å, half of the Mn–V pairs at 3.80 Å and all of the Mn–Mn pairs at 4.85 Å", "energy_meV_per_magnetic_atom": -4.6}, {"order": "spins opposed in none of the Mn–Mn pairs at 3.29 Å, half of the Mn–V pairs at 3.80 Å and half of the Mn–Mn pairs at 4.85 Å", "energy_meV_per_magnetic_atom": -4.5}, {"order": "spins opposed in all of the Mn–Mn pairs at 3.29 Å, half of the Mn–V pairs at 3.80 Å and half of the Mn–Mn pairs at 4.85 Å", "energy_meV_per_magnetic_atom": -4.0}, {"order": "parallel spins", "energy_meV_per_magnetic_atom": 0}]}, "ground_state": {"method": "r²SCAN+U", "program": "dft", "energy_above_hull_meV_per_atom": 3}, "notes_on_the_results": {"notes": ["By their coarse meshes of k-points, the list's energies can be several meV off.", "Spins are parallel out to 3.29 Å, and opposed in all of the Mn–V pairs at 3.80 Å and in none of the Mn–Mn pairs at 4.85 Å.", "This is the lowest state found from ten collinear starts. The list's distances and energies, per Mn or V atom, are from rougher runs with fewer k-points, on the structure relaxed from parallel spins. With the full k-points, and relaxed only where that promised a gain, this state lies 8.9 meV per Mn or V atom below parallel spins. Relaxing this order promised next to no gain, so its structure is the one to which the parallel start relaxed. The list leaves out further states, from −4.4 up."]}}